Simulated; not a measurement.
{"property": "formation energy and charge levels of a defect in a 2D semiconductor or insulator", "host": "monolayer WSe₂ (2H)", "formula": "WSe2", "defect": "P on a site of Se beside a vacancy on a site of Se across the layer", "symbol": "P_Se–v_Se(across)", "series": ["Atoms on a site of Se, beside a vacancy on a site of Se across the layer, in monolayer WSe₂, with what is put in changing", "Monolayers with P on the site of an anion beside a vacancy on the site of an anion across the layer, with the host changing"], "method": "Plane-wave PAW DFT in our DFT code, on a free-standing monolayer that repeats only in its plane, with no symmetry and no vibrations. r²SCAN+rVV10 made 64 rough relaxations in a cell of 48 sites at one k-point, from different sites, remade bonds, random moves and net spins, and from the lowest neutral shapes among 120 relaxations in the learned potential PET-MAD and in another. r²SCAN+rVV10 relaxed the lowest few at each charge in the main cell of 108 sites at Γ, and HSE06, which has no dispersion here, relaxed the lowest few of those, and each charge's shape at the next. r²SCAN+rVV10 also tried HSE06's lowest. rev-vdW-DF2 relaxed only r²SCAN+rVV10's lowest, or failing that HSE06's. Each of these three functionals has its own lattice, which is held. Forces were brought under 0.025 eV/Å. The charges from −2 to +2 were tried. The screened hybrid is a single point on HSE06's structure. It is r²SCAN with a share of exact exchange that follows the sheet's calculated screening, from 6% at short range to 100% at long range. Spin–orbit coupling is only in the values that name it, which are single points with any moment along the normal. Each listed charge's lowest state in the main cell was tested by our DFT code's search for lower electronic states. A charged cell is corrected to a lone defect by our own form of the dielectric-slab correction (after Komsa and others, Phys. Rev. X 4, 031044), with r²SCAN+rVV10's static polarisabilities and the far atoms' potentials.", "lab_check_and_known_error": "This kind missed its lab check for levels, sites and ionisation energies, and passed it for the type of doping. The levels were measured by tunnelling in Mo and W dichalcogenides on substrates, while these sheets are free, and are themselves uncertain by 0.1 to 0.35 eV. With spin–orbit shifts added, HSE06's one-electron levels missed 21 measured depths by 0.30 eV on average (14% of the gap, against a mark of 10%), mostly by being shallower, and ordered 87% of clearly different pairs rightly. Its charge transition levels missed 12 by 0.29 eV (15%), the screened hybrid's by 0.27 (14%), and both ordered only 55% rightly. HSE06 had the measured type of doping in 24 of 26 cases, and the site, shape or spin in 10 of 14, some of them measured on thicker crystals, and two hosts' ionisation energies missed by 3% on average. Before doubtful measurements were set aside those were 25 of 29, 10 of 15 and, for three hosts, 6%. No formation energy was checked against a measurement. In r²SCAN+rVV10, and mostly in Mo and W dichalcogenides, a cell about twice as large moved formation energies and levels by 0.02 eV on average (under 1% of the mean energy or gap), though a shallow carrier's can move by 0.2. In that functional VASP repeated 49 formation energies to 0.02 eV on average (0.7% of their mean size), and 99 levels to under 0.01 eV (0.3% of the gap). In 59 cases from across this kind, a search with three times the starts found an HSE06 state that was over 0.1 eV lower (4% of a typical gap) at 10 of 195 charges, by up to 0.85 eV, though at none in a Mo or W dichalcogenide.", "definitions": "A defect counts as named while its guests stay near their sites and no other atom leaves its own by most of a bond. Other defects of the same atoms, such as swaps, weren't searched in full. Charge transition levels are thermodynamic, between the lowest shapes and spins found at each charge, and include the weakly screened energy of charging a sheet in vacuum. Of the band gaps, only the screened hybrid's and G₀W₀'s have that energy too, so a level just beyond another method's edge (a negative depth) can be inside a free sheet's gap. The screened hybrid's depths can be a few tenths of an eV too large, as its gap is mostly wider than G₀W₀'s and lacks spin–orbit coupling. A substrate or a dielectric would narrow the gap, and make donors and acceptors shallower. A carrier spreads over the cell if its mean weight on the outer half of the atoms is over 60% of that on all. A charge that is only such a carrier isn't counted, and a method that doesn't hold a charge has no value for its levels. A defect that is positive at mid-gap acts as a donor, and one that is negative as an acceptor, while a neutral one may still be a deep trap. There two charges are given where a level lies within 0.1 eV, and a neutral defect's spread carrier counts as given up. The screening length is 2π times the in-plane polarisability. One-electron levels are Kohn–Sham eigenvalues above that method's valence band, aligned by the far atoms with no charge correction. They're among the ten bands on either side of the last filled one, less those that spread over the cell. Without spin or spin–orbit coupling each holds two electrons. HSE06's solid reservoirs have r²SCAN+rVV10's cells, which are scaled to its own minimum unless they hold layers, chains or molecules. In a limit that is rich in one of the host's elements, the monolayer sets the other's, and no further compound is considered. A method in which the monolayer is unstable against its elements has no such limits. Heights count from the bent sheet, and nearest atoms are in Å from the defect's middle, with z along the normal. Moments are Hirshfeld's. A small v is a vacancy.", "notes": ["At the charge +2, r²SCAN+rVV10 didn't hold a further hole at the defect.", "In r²SCAN+rVV10 the level to the charge -2 lies well inside the conduction band, and isn't listed.", "In HSE06 the charge +1 is stable over less than 0.15 eV, which is within the method's error."], "host_values": {"lattice_constants_Å": {"HSE06": [3.287], "r²SCAN+rVV10": [3.299], "rev-vdW-DF2": [3.304]}, "bonds_in_HSE06_Å": {"W–Se": [2.52]}, "band_gap_eV": {"HSE06": 2.08, "screened hybrid": 2.58, "r²SCAN+rVV10": 1.7, "rev-vdW-DF2": 1.6, "r²SCAN+rVV10 with spin–orbit coupling": 1.41, "G₀W₀ from r²SCAN, on HSE06's structure": 2.35}, "valence_band_from_the_vacuum_eV": {"HSE06": -5.47, "screened hybrid": -5.77, "r²SCAN+rVV10": -5.34, "rev-vdW-DF2": -5.31, "r²SCAN+rVV10 with spin–orbit coupling": -5.09}, "static_screening_length_in_r²SCAN+rVV10_Å": 44.1, "formation_energy_eV_per_formula_unit": {"HSE06": -1.94, "r²SCAN+rVV10": -1.62, "rev-vdW-DF2": -1.48}}, "formation_energy_when_neutral_eV": {"from black P and solid Se (P3_121)": {"HSE06": 4.28, "r²SCAN+rVV10": 4.23, "rev-vdW-DF2": 3.97}, "on the two limits": "They are lower bounds, since a guest's own compounds with the host's elements may form first, which can raise them by several eV.", "W-rich, with P from black P": {"HSE06": 2.34, "r²SCAN+rVV10": 2.61, "rev-vdW-DF2": 2.49}, "Se-rich, with P from black P": {"HSE06": 4.28, "r²SCAN+rVV10": 4.23, "rev-vdW-DF2": 3.97}}, "energy_to_part_it_into_its_two_neutral_defects_eV": {"HSE06": 0.2, "r²SCAN+rVV10": 0.17, "rev-vdW-DF2": 0.11}, "charge_with_the_Fermi_level_at_mid_gap": {"HSE06": "-1", "screened hybrid": "-1", "r²SCAN+rVV10": "-1", "rev-vdW-DF2": "-1"}, "charges_stable_within_the_gap": {"HSE06": [1, 0, -1], "screened hybrid": [1, 0, -1]}, "charge_transition_levels": [{"transition": "(+1/0)", "from_the_vacuum_eV": {"HSE06": -5.37, "screened hybrid": -5.38, "r²SCAN+rVV10": -5.32, "rev-vdW-DF2": -5.37, "r²SCAN+rVV10 with spin–orbit coupling": -5.31}, "above_the_valence_band_eV": {"HSE06": 0.1, "screened hybrid": 0.39, "r²SCAN+rVV10": 0.02, "rev-vdW-DF2": -0.05, "r²SCAN+rVV10 with spin–orbit coupling": -0.22}, "below_the_conduction_band_eV": {"HSE06": 1.97, "screened hybrid": 2.19, "r²SCAN+rVV10": 1.68, "rev-vdW-DF2": 1.65, "r²SCAN+rVV10 with spin–orbit coupling": 1.63}}, {"transition": "(0/-1)", "from_the_vacuum_eV": {"HSE06": -4.65, "screened hybrid": -4.67, "r²SCAN+rVV10": -4.66, "rev-vdW-DF2": -4.75, "r²SCAN+rVV10 with spin–orbit coupling": -4.66}, "above_the_valence_band_eV": {"HSE06": 0.83, "screened hybrid": 1.1, "r²SCAN+rVV10": 0.69, "rev-vdW-DF2": 0.56, "r²SCAN+rVV10 with spin–orbit coupling": 0.43}, "below_the_conduction_band_eV": {"HSE06": 1.25, "screened hybrid": 1.48, "r²SCAN+rVV10": 1.02, "rev-vdW-DF2": 1.04, "r²SCAN+rVV10 with spin–orbit coupling": 0.98}}], "agreement_of_the_methods": "HSE06, r²SCAN+rVV10 and rev-vdW-DF2 agree on the sign of the formation energy from the elements, and span 0.31 eV, or 7% of the largest. HSE06, screened hybrid, r²SCAN+rVV10 and rev-vdW-DF2 agree on its charge at mid-gap. From the vacuum, the 4 functionals' (+1/0) levels span 0.06 eV, or 3% of HSE06's gap. From the vacuum, the 4 functionals' (0/-1) levels span 0.10 eV, or 5% of HSE06's gap.", "states": [{"charge": 1, "method": "HSE06", "net_spin_μB": 0, "structure": "One P lies 0.57 Å inwards from a site of Se, with 3 W at 2.28 Å. A site of Se is empty, and around it W–W is 3.50 Å, against 3.29 Å in the perfect sheet. The two sites are 3.32 Å apart, one above the other.", "Bader_charges_e": ["P -0.72"], "one_electron_levels_in_the_gap_eV": {"HSE06": ["1.27 (×3): empty, 62% on W, 27% on Se, 11% on P", "2.07: empty, 54% on W, 45% on Se"], "r²SCAN+rVV10 with spin–orbit coupling": ["0.62 (×2): empty", "0.65 (×2): empty", "0.77 (×2): empty"]}, "charge_correction_eV": 0.75, "nearest_atoms": ["P 0.00 0.00 1.13", "W 0.00 -2.02 0.08", "W -1.75 1.01 0.08", "W 1.75 1.01 0.08", "Se -1.63 -2.82 -1.64", "Se 1.63 2.82 -1.64", "Se -1.63 2.82 -1.64", "Se 1.63 -2.82 -1.64", "Se -3.26 0.00 -1.65", "Se 3.26 0.00 -1.64", "Se -1.68 2.87 1.73", "Se 1.68 2.87 1.73", "Se -3.32 0.02 1.73", "Se -1.65 -2.89 1.73", "Se 1.65 -2.89 1.73", "Se 3.32 0.02 1.73", "W 0.00 3.74 0.04", "W -3.24 -1.87 0.04", "W 3.24 -1.87 0.04"]}, {"charge": 0, "method": "HSE06", "net_spin_μB": 1, "structure": "One P lies 0.19 Å inwards from a site of Se, with 3 W at 2.34 Å. A site of Se is empty, and around it W–W is 3.22 Å, against 3.29 Å in the perfect sheet. The two sites are 3.32 Å apart, one above the other.", "largest_moments_μB": ["P 0.37", "W 0.18", "W 0.18", "W 0.18"], "Bader_charges_e": ["P -0.66"], "one_electron_levels_in_the_gap_eV": {"HSE06": ["1.59 (×2): up, empty, 70% on W, 29% on Se", "1.05: down, empty, 46% on W, 33% on P, 21% on Se", "1.72 (×2): down, empty, 70% on W, 29% on Se"], "r²SCAN+rVV10 with spin–orbit coupling": ["0.42: empty", "0.90: empty", "1.00: empty", "1.05: empty", "1.15: empty"]}, "nearest_atoms": ["P 0.00 0.00 1.53", "W 0.00 -1.86 0.10", "W -1.61 0.93 0.10", "W 1.61 0.93 0.10", "Se 1.61 -2.77 -1.61", "Se -3.21 0.00 -1.61", "Se -1.61 -2.77 -1.61", "Se -1.60 2.78 -1.61", "Se 3.21 0.00 -1.61", "Se 1.60 2.78 -1.61", "Se -1.66 2.83 1.72", "Se -3.28 0.02 1.72", "Se 1.62 -2.85 1.72", "Se 3.28 0.02 1.72", "Se 1.66 2.83 1.72", "Se -1.62 -2.85 1.72"], "next_states_found": [{"higher_by_eV": {"HSE06": 0.46}, "net_spin_μB": 1, "structure": "One P lies 0.59 Å inwards from a site of Se, with 3 W at 2.27 (×2) and 2.29 Å. A site of Se is empty, and around it W–W is 3.49 (×2) and 3.63 Å, against 3.29 Å in the perfect sheet. The two sites are 3.32 Å apart, one above the other."}]}, {"charge": -1, "method": "HSE06", "net_spin_μB": 0, "structure": "One P lies 0.05 Å outwards from a site of Se, with 3 W at 2.41 Å. A site of Se is empty, and around it W–W is 3.02 Å, against 3.29 Å in the perfect sheet. The two sites are 3.32 Å apart, one above the other.", "Bader_charges_e": ["P -0.62"], "one_electron_levels_in_the_gap_eV": {"HSE06": ["2.01 (×2): empty, 67% on W, 32% on Se"], "r²SCAN+rVV10 with spin–orbit coupling": ["1.26 (×2): empty"]}, "charge_correction_eV": 0.77, "nearest_atoms": ["P 0.00 0.00 1.76", "W 0.00 -1.74 0.09", "W 1.51 0.87 0.09", "W -1.51 0.87 0.09", "Se -3.17 -0.01 -1.61", "Se -1.58 2.75 -1.61", "Se 1.59 -2.75 -1.61", "Se 3.18 -0.01 -1.61", "Se 1.58 2.75 -1.61", "Se -1.59 -2.75 -1.61", "Se -1.64 2.79 1.71", "Se -3.24 0.02 1.70", "Se 1.60 -2.82 1.71", "Se 3.24 0.02 1.71", "Se 1.64 2.79 1.71", "Se -1.60 -2.82 1.71"]}], "lowest_neutral_shapes_of_the_search": [{"method": "r²SCAN+rVV10, roughly, in the small cell", "above_the_lowest_eV": 0.0, "net_spin_μB": 1, "structure": "One P lies 0.20 Å inwards from a site of Se, with 3 W at 2.35 Å. A site of Se is empty, and around it W–W is 3.24 Å, against 3.30 Å in the perfect sheet. The two sites are 3.32 Å apart, one above the other."}, {"method": "r²SCAN+rVV10, roughly, in the small cell", "above_the_lowest_eV": 0.28, "net_spin_μB": 1, "structure": "One P lies 0.09 Å outwards from a site of Se, with 3 W at 2.42 Å. A site of Se is empty, and around it W–W is 2.93 and 2.99 (×2) Å, against 3.30 Å in the perfect sheet. The two sites are 3.32 Å apart, one above the other. Of the host's atoms, these have drawn together: W–W from 3.30 to 2.93 Å."}, {"method": "r²SCAN+rVV10, roughly, in the small cell", "above_the_lowest_eV": 0.37, "net_spin_μB": 1, "structure": "One P lies 0.64 Å inwards from a site of Se, with 3 W at 2.27 (×2) and 2.29 Å. A site of Se is empty, and around it W–W is 3.51, 3.53 and 3.66 Å, against 3.30 Å in the perfect sheet. The two sites are 3.32 Å apart, one above the other."}], "run_times": ["r²SCAN+rVV10 single point in our DFT code (48 atoms): 18 s on 4 vCPUs (AMD EPYC).", "r²SCAN+rVV10 rough relaxations of the search, up to eight in turn, in our DFT code, 17 runs (47 atoms): 43 to 4,157 s each on 4 vCPUs (AMD EPYC, Intel Xeon).", "relaxations with a learned potential, and not DFT (47 atoms): 6 s on one shared H100.", "relaxations with the learned potential PET-MAD, and not DFT (47 atoms): 300 s on 16 vCPUs (AMD EPYC).", "r²SCAN+rVV10 single point in our DFT code, 5 runs (107 to 108 atoms): 36 to 229 s each on 16 vCPUs (AMD EPYC, Intel Xeon).", "r²SCAN+rVV10 relaxation in our DFT code, 9 runs (107 atoms): 64 to 682 s each on 16 vCPUs (AMD EPYC, Intel Xeon).", "HSE06 single point in our DFT code (108 atoms): 14 s on one H200.", "HSE06 relaxation in our DFT code, 7 runs (107 atoms): 14 to 28 s each on one H100.", "HSE06 search for a lower electronic state in our DFT code, 3 runs (107 atoms): 36 to 52 s each on one H100.", "r²SCAN+rVV10 search for a lower electronic state in our DFT code, 3 runs (107 atoms): 355 to 638 s each on 16 vCPUs (AMD EPYC, Intel Xeon).", "screened hybrid single point in our DFT code (108 atoms): 24 s on one H100.", "screened hybrid single point with a search for a lower electronic state in our DFT code, 3 runs (107 atoms): 46 to 95 s each on one H100.", "rev-vdW-DF2 single point in our DFT code (108 atoms): 27 s on 16 vCPUs (AMD EPYC).", "rev-vdW-DF2 relaxation with a search for a lower electronic state in our DFT code, 3 runs (107 atoms): 81 to 301 s each on 16 vCPUs (Intel Xeon).", "r²SCAN+rVV10 spin–orbit single point in our DFT code (108 atoms): 14 s on one H100.", "r²SCAN+rVV10 spin–orbit single point with a search for a lower electronic state in our DFT code, 3 runs (107 atoms): 21 to 34 s each on one H100."]}